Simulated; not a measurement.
{"formula": "IrAuZn2", "space_group": "P4/mmm", "property": "Mössbauer parameters", "of": {"nucleus": "197Au"}, "method": {"name": "r²SCAN", "program": "dft", "known_error": "Those of linear gold(I) were 11 to 38% too small, and those of square-planar gold(III) up to 1.9 mm/s off, most of all where the measured one is near zero."}, "notes": ["Spin–orbit coupling is left out, which can move the gradients at and beside Ir and Au. In our tests it moved some heavy elements' by next to nothing, and Bi's in Bi₂Se₃ by over half."], "structure": {"cell": {"a": 4.062, "c": 3.49}, "sites": [["Ir", "1a", 0, 0, 0], ["Au", "1c", 0.5, 0.5, 0], ["Zn", "2e", 0, 0.5, 0.5]], "relaxed_in": "r²SCAN", "starting_structure": "a calculated one from the Alexandria database"}, "values": {"sites": {"Au": {"isomer_shift_mm_per_s": null, "quadrupole_splitting_mm_per_s": 3.29, "Vzz_1e21_V_per_m2": 31.0, "asymmetry": 0, "Vzz_axis": "along c"}}}, "ground_state": {"method": "r²SCAN", "program": "dft", "energy_above_hull_meV_per_atom": 7, "magnetic_order": "none"}, "notes_on_the_results": {"notes": ["The parameters are for atoms at rest. Velocities are for the γ ray of 77.3 keV. The splitting has the sign of eQVzz, for the ground level's tabulated quadrupole moment Q of +547 mb (Stone, IAEA, INDC(NDS)-0833, 2021).", "At Au the isomer shift comes out as +2.38 mm/s.", "By Löwdin's projections in the DFT code, Au's d orbitals hold 9.72 electrons, and dxy + dx²−y² − (dxz + dyz)/2 − dz² is −0.05, with z along the axis of Vzz. These counts move charge from anions to cations, so they compare only between sites with like neighbours, and to about 0.03 electron. A positive imbalance makes Vzz more positive, but uneven p orbitals, which aren't counted, often outweigh it.", "The isomer shift is against a source in Pt, from the density at the nucleus by a straight line that is fitted to the measured shifts of 12 sites. It misses those by nearly a fifth of their range, so the shift isn't given as a value."]}, "run_times": {"this_property": ["r²SCAN single point with electric field gradients (4 atoms, 17,248 k-points): 68 s on 4 vCPUs (Intel Xeon).", "r²SCAN single point with electric field gradients on a coarser k-mesh as a check (4 atoms, 6,400 k-points): 38 s on 4 vCPUs (Intel Xeon).", "r²SCAN single point (4 atoms, 3,718 k-points): 20 s on 4 vCPUs (AMD EPYC).", "Together these used 8.4 vCPU-minutes."]}}